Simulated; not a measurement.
{"formula": "C15H15BrO3", "space_group": "P2_1", "property": "band gap", "method": {"name": "HSE06, without phonons or spin–orbit coupling, but for the values that name the coupling", "program": "dft", "known_error": "In our tests on crystals of molecules or rare-gas atoms, HSE06's gap was 2 to 4.6 eV narrower than our G₀W₀'s and 3.8 narrower than one measured band gap, though 0.3 above one edge of absorption."}, "notes": ["HSE06's band edges were sought on its k-mesh, at points where the ground state's bands lie at or near their edges, and where its own levels pointed to a narrower gap. So a place that symmetry doesn't fix is usually taken from those bands, and is only rough.", "Coordinates of k are in the reciprocal axes of the conventional cell."], "values": {"band_gap_eV": 4.21, "gap_type": "direct", "valence_top_at": "near k = (0.49, 0.43, −0.22)", "conduction_bottom_at": "near k = (0.49, 0.43, −0.22)", "least_direct_gap_eV": 4.21, "band_gap_with_spin_orbit_eV": 4.21}, "structure": {"cell": {"a": 7.756, "b": 5.857, "c": 15.084, "beta": 101.72}, "sites": [["C", "2a", 0.0276, 0, 0.187], ["C", "2a", 0.1745, 0.7785, 0.0349], ["C", "2a", 0.1963, 0.2361, 0.8021], ["C", "2a", 0.1878, 0.9896, 0.4698], ["C", "2a", 0.2095, 0.013, 0.381], ["C", "2a", 0.2189, 0.0193, 0.179], ["C", "2a", 0.235, 0.9648, 0.0812], ["C", "2a", 0.2582, 0.7996, 0.5194], ["C", "2a", 0.2948, 0.2641, 0.1948], ["C", "2a", 0.3043, 0.8506, 0.3426], ["C", "2a", 0.3352, 0.8622, 0.2479], ["C", "2a", 0.3307, 0.1588, 0.0466], ["C", "2a", 0.3519, 0.6346, 0.4826], ["C", "2a", 0.3762, 0.6634, 0.3948], ["C", "2a", 0.4251, 0.2827, 0.1316], ["H", "2a", 0.1036, 0.6462, 0.0627], ["H", "2a", 0.1167, 0.1177, 0.4998], ["H", "2a", 0.153, 0.1615, 0.3431], ["H", "2a", 0.1861, 0.3852, 0.1762], ["H", "2a", 0.1937, 0.7554, 0.9662], ["H", "2a", 0.2139, 0.0533, 0.8118], ["H", "2a", 0.2153, 0.2863, 0.7353], ["H", "2a", 0.2871, 0.331, 0.8534], ["H", "2a", 0.2333, 0.274, 0.0064], ["H", "2a", 0.3565, 0.2952, 0.2653], ["H", "2a", 0.4057, 0.4876, 0.5222], ["H", "2a", 0.4174, 0.0995, 0.0026], ["H", "2a", 0.4555, 0.4603, 0.1199], ["H", "2a", 0.4525, 0.5407, 0.3653], ["H", "2a", 0.4519, 0.6951, 0.839], ["O", "2a", 0.0168, 0.2807, 0.8094], ["O", "2a", 0.0729, 0.6578, 0.8114], ["O", "2a", 0.4549, 0.7539, 0.2278], ["Br", "2a", 0.228, 0.7632, 0.6401]], "relaxed_in": "r²SCAN+rVV10", "starting_structure": "a measured one from the Crystallography Open Database"}, "ground_state": {"method": "r²SCAN+rVV10", "program": "dft", "energy_above_hull_meV_per_atom": 219, "band_gap_eV": 3.24, "magnetic_order": "none"}, "notes_on_the_results": {"notes": ["The valence bands are as high at a point near k = (0.31, 0.43, 0.22), to within 0.01 eV.", "Spin–orbit coupling doesn't change the gap in r²SCAN on this structure, and so is taken not to change HSE06's."]}, "run_times": {"this_property": ["HSE06 single point with band energies (68 atoms, 8 k-points, bands at 6 k-points): 66 s on 16 vCPUs (AMD EPYC).", "r²SCAN single point, 2 runs (68 atoms): 15 s (18 k-points) and 45 s (60 k-points) on 16 vCPUs (Intel Xeon).", "r²SCAN single point with band energies, 2 runs (68 atoms, 18 k-points): 45 s (bands at 43 k-points) and 85 s (bands at 90 k-points) on 16 vCPUs (Intel Xeon).", "r²SCAN+SOC single point with band energies (68 atoms, 18 k-points, with a search for the band edges over many further k-points): 4.0 min on 16 vCPUs (Intel Xeon).", "Together these used 2.2 vCPU-hours.", "Of these, the runs added for a study of the band edges with spin–orbit coupling (methods run: r²SCAN, r²SCAN+SOC) used 1.9 vCPU-hours.", "A calculation may also rest on runs that weren't added for it."]}}